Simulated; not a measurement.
{"formula": "Sr5Si2As6", "space_group": "Pbam", "property": "band gap", "method": {"name": "HSE06, without phonons or spin–orbit coupling, but for the values that name the coupling", "program": "dft", "known_error": "In our tests on 27 semiconductors to which it gave under 1 eV, HSE06 missed the measured gap by 0.2 eV on average."}, "notes": ["HSE06's band edges were sought on its k-mesh, at points where the ground state's bands lie at or near their edges, and where its own levels pointed to a narrower gap. So a place that symmetry doesn't fix is usually taken from those bands, and is only rough.", "The change that spin–orbit coupling makes to the gap is from HSE06 made self-consistent with it.", "Coordinates of k are in the reciprocal axes of the conventional cell."], "caution": "The crystal's structure or ground state is in some doubt; see the notes after the results.", "values": {"band_gap_eV": 0.22, "gap_type": "indirect", "valence_top_at": "zone-boundary point k = (0.5, 0.5, 0)", "conduction_bottom_at": "Γ", "least_direct_gap_eV": 0.34, "least_direct_gap_at": "near k = (0.03, 0.04, 0)", "band_gap_with_spin_orbit_eV": 0.21, "least_direct_gap_with_spin_orbit_eV": 0.29}, "structure": {"cell": {"a": 11.77, "b": 14.478, "c": 4.085}, "sites": [["Sr", "2a", 0, 0, 0], ["Sr", "4g", 0.0724, 0.2459, 0], ["Sr", "4g", 0.1605, 0.5023, 0], ["Si", "4h", 0.1767, 0.7099, 0.5], ["As", "4g", 0.1812, 0.8154, 0], ["As", "4h", 0.0161, 0.615, 0.5], ["As", "4h", 0.1666, 0.0998, 0.5]], "relaxed_in": "r²SCAN+rVV10", "starting_structure": "a calculated one from the Alexandria database"}, "ground_state": {"method": "r²SCAN+rVV10", "program": "dft", "energy_above_hull_meV_per_atom": 70, "band_gap_eV": 0.0, "magnetic_order": "none"}, "notes_on_the_results": {"notes": ["The remaining notes are on the crystal's structure and ground state.", "Another structure of this formula, one built by analogy with a form of Sr₅Sn₂As₆, in space group Pbam too but with its atoms arranged differently, lies 22 meV per atom below the crystal.", "The ground state's bands, in r²SCAN+rVV10, touch or overlap only slightly, and that functional can close a real gap."]}, "run_times": {"this_property": ["HSE06 single point with band energies, 11 runs (26 atoms): from 42 s (24 k-points, bands at 2 k-points) to 2.2 min (24 k-points, bands at 5 k-points) on 32 vCPUs (Intel Xeon), summing to 11 min.", "r²SCAN+SOC single point with band energies (26 atoms, 48 k-points, with a search for the band edges over many further k-points): 70 s on 16 vCPUs (Intel Xeon).", "HSE06+SOC single point with band energies, 3 runs (26 atoms, 24 k-points): from 14 min (bands at 1 k-point) to 19 min (bands at 4 k-points) on 16 vCPUs (Intel Xeon), summing to 47 min.", "r²SCAN single point (26 atoms, 12 k-points): 39 s on 4 vCPUs (Intel Xeon).", "r²SCAN single point (26 atoms, 144 k-points): 57 s on 16 vCPUs (Intel Xeon).", "r²SCAN single point with band energies, 2 runs (26 atoms, 84 k-points): 36 s (bands at 15 k-points) and 54 s (bands at 84 k-points) on 16 vCPUs (Intel Xeon).", "Together these used 20 vCPU-hours."]}}